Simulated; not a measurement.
{"formula": "Li2Sc2TiS6", "space_group": "C2/m", "property": "refractive index and optical absorption", "method": {"name": "r²SCAN by independent particles, moved to HSE06's gap, without excitons, local fields, phonons or spin–orbit coupling", "program": "dft", "known_error": "In our tests on 54 crystals with direct gaps over 1.2 eV, it missed the refractive index measured below the gap by 3% on average, while Abbe numbers were about a quarter too high, and absorption near the edge was often only half the measured."}, "notes": ["The onsets share the error of HSE06's gap. In our tests on 150 semiconductors to which it gave 1 to 4 eV, HSE06 missed the measured gap by 0.3 eV on average, and was up to about 1 eV too narrow in ionic ones.", "The remaining notes are on the crystal's structure and ground state.", "The gap in r²SCAN is typically 20 to 30% too narrow, by our tests."], "values": {"refractive_index_at_long_wavelengths": 2.69, "electronic_permittivity": 7.24, "refractive_index_at_589_nm": 3.18, "refractive_index_at_589_nm_by_polarisation": {"perpendicular to the ab plane": 2.78, "along a": 3.33, "along b": 3.39}, "birefringence_at_long_wavelengths": 0.315, "birefringence_at_589_nm": 0.619, "abbe_number": null, "onset_of_direct_absorption_at_1_per_μm_eV": 2.25, "onset_above_band_gap_eV": 0.52, "onset_of_direct_absorption_at_10_per_μm_eV": 2.36, "direct_absorption_at_589_nm_per_μm": 0, "efficiency_of_an_ideal_solar_cell_0.5_μm_thick_by_direct_absorption_percent": 12.8}, "structure": {"cell": {"a": 6.299, "b": 10.823, "c": 6.431, "beta": 108.58}, "sites": [["Li", "4g", 0, 0.1653, 0], ["Sc", "4h", 0, 0.3334, 0.5], ["Ti", "2c", 0, 0, 0.5], ["S", "4i", 0.2402, 0, 0.2679], ["S", "8j", 0.2354, 0.1608, 0.7335]], "relaxed_in": "r²SCAN", "starting_structure": "a calculated one from the Alexandria database"}, "ground_state": {"method": "r²SCAN", "program": "dft", "energy_above_hull_meV_per_atom": 24, "magnetic_order": "none"}, "notes_on_the_results": {"notes": ["Every transition is moved up by 0.77 eV, which makes the least direct gap 2.21 eV, as in HSE06. The band gap in HSE06 is 1.73 eV, and without phonons nothing is absorbed between the two.", "The transition across r²SCAN's least direct gap, at Γ, is weak: its Kane energy 2|p|²/m is 0.16 eV, as a mean over polarisations. The first transition at that point whose mean Kane energy is 1 eV or more lies 0.07 eV higher.", "Some polarisation reaches 1 per μm at 2.23 eV, and at 2.35 eV all of them do, a spread of 0.12 eV. The first polarisation lies along b and the last perpendicular to the ab plane, 90° apart.", "Up to 9 eV, the mean ε₂, smoothed by 0.1 eV, has peaks of 7.5 at 3.3 eV, 6.6 at 4.5 eV and 8.5 at 5.9 eV.", "The mean index rises by 0.2372 from 656 to 486 nm, for an Abbe number of 9.2, which doesn't count, since the crystal absorbs at or near those wavelengths.", "Sunlight (AM1.5G) offers 21.7 mA/cm² above the band gap of 1.73 eV, of which a film 500 nm thick on a mirror, with no reflection at its front, absorbs 9.9 by direct transitions. With only the radiative loss of a perfect absorber with that gap, a film's efficiency would be 12.8%. With so indirect a gap a real film also absorbs with a phonon's help, as silicon does, and could be far more efficient."]}, "run_times": {"this_property": ["HSE06 single point with band energies (11 atoms, 84 k-points, bands at 6 k-points): 25 s on 16 vCPUs (Intel Xeon).", "r²SCAN single point with independent-particle optics (11 atoms, 84 k-points, 95 bands, k·p interpolation between the k-points): 1.8 min on 4 vCPUs (Intel Xeon).", "r²SCAN single point with independent-particle optics (11 atoms, 84 k-points, 1 k-point for the optics, 31 empty bands): 29 s on 4 vCPUs (Intel Xeon).", "Together these used 16 vCPU-minutes."]}}